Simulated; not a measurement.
{"formula": "LuNiO3", "space_group": "Imma", "property": "Bader charges", "method": {"name": "r²SCAN+U (U = 2.4 eV on Ni), with Bader's analysis of the density", "program": "our DFT code", "known_error": "In our tests on over 100 crystals, our DFT code's and VASP's mean charges of an element differed by 0.01 e in the median, and by about 0.3 e at most, in perchlorates, where our DFT code's match a calculation with all the electrons."}, "notes": ["A Bader charge is not an oxidation state: in a salt it's usually smaller, and in an alloy it also counts how the atoms share the space.", "Our own script averages the atoms' charges, and gives any maximum of the density on a bond between two like atoms of a non-metal or metalloid to those atoms.", "Electrons between the atoms, as in an electride, count as an atom's unless the density has a maximum there.", "The remaining notes are on the crystal's structure and ground state.", "r²SCAN+U can choose the wrong magnetic order, or give one to a crystal that really has none.", "With a U, an order of the d orbitals can distort a crystal far more than it really does."], "caution": "The crystal's structure or ground state is in some doubt; see the notes after the results.", "values": {"mean_charges_e": {"Lu": 2.22, "Ni": 1.44, "O": -1.22}, "mean_basin_volumes_Å3": {"Lu": 11.8, "Ni": 7.2, "O": 11.0}}, "structure": {"cell": {"a": 5.184, "b": 7.624, "c": 5.252}, "sites": [["Lu", "4e", 0, 0.25, 0.4761], ["Ni", "4a", 0, 0, 0], ["O", "4e", 0, 0.25, 0.89], ["O", "8g", 0.25, 0.0655, 0.25]], "relaxed_in": "r²SCAN+U (U = 2.4 eV on Ni)", "starting_structure": "a calculated one from the Open Quantum Materials Database"}, "ground_state": {"method": "r²SCAN+U", "program": "our DFT code", "energy_above_hull_meV_per_atom": 73, "magnetic_order": "ferromagnetic"}, "notes_on_the_results": {"notes": ["The remaining notes are on the crystal's structure and ground state.", "The crystal's relaxation began in space group R-3c with 10 atoms in the primitive cell, and didn't keep that symmetry.", "The crystal lies 73 meV per atom above another structure of this formula, a measured one (COD 1525572) in space group P2_1/c.", "The crystal comes out as a metal with its U, which suits insulators: a U favours moments, and an order of charges or orbitals that would open a gap can be missed."]}, "run_times": {"this_property": ["Our DFT code, r²SCAN+U single point with Bader charges (40 atoms, 240 k-points, spin-polarised): 5.8 min on 16 vCPUs (AMD EPYC)."]}}